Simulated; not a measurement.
{"formula": "Li3Mg(CO3)(PO4)", "space_group": "P2_1", "property": "orbital make-up of the electronic states", "method": {"name": "r²SCAN, with Löwdin's projections of the states", "program": "our DFT code", "known_error": "In our tests on 61 crystals, our DFT code and VASP agreed within 0.05 eV on a centre and 1 point on a share nine times in ten, but another choice of orbitals often changes a share by 10 to 60% of itself, and typically moves a centre by 0.1 eV, or by 0.3 for an early metal's d and 0.7 for a metal's p."}, "notes": ["Our DFT code projects the states on free atoms' orbitals, made orthogonal by Löwdin's method, and our own script averages over energy, so counts and shares are approximate.", "A shell's centre is the mean energy of the middle 80% of its filled states, over all its element's atoms, and its marks are the means around their 10% and 90% points. Its count includes its share of the bonds, so a formally empty shell has one too.", "What a shell has below the lowest energy that is counted, as in the 2s bands of N, O and F, is left out, so its count can be short.", "Energies are from the valence-band top, and states are counted down to −12 eV. A shell may have gaps between its marks, so its centre is a mean and needn't be a level. Weight in a distant band can pull a mark far out, and the centre too.", "The shares of the highest filled and the lowest empty state are means over any states that are degenerate with them. Those within 0.3 eV can differ, since a flatter band nearby can outweigh that state.", "The rest of the states lies in shells that aren't named, such as most elements' outer s, or in no orbital, as between the atoms. At the lowest empty state it is so large that the named shells are a poor description. Most metals' empty p shells aren't projected on, so their neighbours' counts and shares take in part of that weight.", "The remaining notes are on the crystal's structure and ground state.", "The gap in r²SCAN is typically 20 to 30% too narrow, by our tests."], "structure": {"cell": {"a": 4.966, "b": 6.391, "c": 8.263, "beta": 91.89}, "sites": [["Li", "2a", 0.0265, 0, 0.0021], ["Li", "2a", 0.4118, 0.2808, 0.8298], ["Li", "2a", 0.4369, 0.1195, 0.4819], ["Mg", "2a", 0.0488, 0.765, 0.7253], ["C", "2a", 0.4741, 0.2699, 0.1339], ["P", "2a", 0.0453, 0.7648, 0.3334], ["O", "2a", 0.0491, 0.0736, 0.7672], ["O", "2a", 0.0722, 0.4531, 0.7637], ["O", "2a", 0.084, 0.2505, 0.5004], ["O", "2a", 0.2256, 0.2595, 0.0843], ["O", "2a", 0.3527, 0.7831, 0.3549], ["O", "2a", 0.3401, 0.7827, 0.9706], ["O", "2a", 0.4636, 0.7661, 0.7147]], "relaxed_in": "r²SCAN", "starting_structure": "a calculated one from the Alexandria database"}, "values": {"filled_shells": {"C 2p": {"electrons_per_atom": 1.4, "centre_eV": -5.82, "lower_mark_eV": -6.3, "upper_mark_eV": -5.0}, "P 3p": {"electrons_per_atom": 1.1, "centre_eV": -4.63, "lower_mark_eV": -5.3, "upper_mark_eV": -2.7}, "O 2p": {"electrons_per_atom": 5.1, "centre_eV": -2.58, "lower_mark_eV": -6.4, "upper_mark_eV": -0.3}}, "shares_within_0.3_eV_of_the_valence_band_top_percent": {"O 2p": 99, "the rest": 1}, "shares_within_0.3_eV_of_the_conduction_band_bottom_percent": {"C 2p": 49, "O 2p": 34, "the rest": 17}, "shares_of_the_highest_filled_state_percent": {"O 2p": 99, "the rest": 1}, "shares_of_the_lowest_empty_state_percent": {"O 2p": 1, "the rest": 99}}, "ground_state": {"method": "r²SCAN", "program": "our DFT code", "energy_above_hull_meV_per_atom": 52, "magnetic_order": "none"}, "run_times": {"this_property": ["Our DFT code, r²SCAN single point with density of states (26 atoms, 60 k-points, 693-point k-mesh for the density of states): 84 s on 16 vCPUs (Intel Xeon)."]}}